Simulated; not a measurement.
{"formula": "Sr2SnBiN", "space_group": "P4/mmm", "property": "Bader charges", "method": {"name": "r²SCAN+rVV10, with Bader's analysis of the density", "program": "our DFT code", "known_error": "In our tests on over 100 crystals, our DFT code's and VASP's mean charges of an element differed by 0.01 e in the median, and by about 0.3 e at most, in perchlorates, where our DFT code's match a calculation with all the electrons."}, "notes": ["A Bader charge is not an oxidation state: in a salt it's usually smaller, and in an alloy it also counts how the atoms share the space.", "Our own script averages the atoms' charges, and gives any maximum of the density on a bond between two like atoms of a non-metal or metalloid to those atoms.", "Electrons between the atoms, as in an electride, count as an atom's unless the density has a maximum there.", "The values leave out spin–orbit coupling."], "structure": {"cell": {"a": 5.283, "c": 4.638}, "sites": [["Sr", "2e", 0, 0.5, 0.5], ["Sn", "1a", 0, 0, 0], ["Bi", "1c", 0.5, 0.5, 0], ["N", "1b", 0, 0, 0.5]], "relaxed_in": "r²SCAN+rVV10", "starting_structure": "a calculated one from the Alexandria database"}, "values": {"mean_charges_e": {"Sr": 1.4, "Sn": 0.24, "Bi": -1.38, "N": -1.65}, "mean_basin_volumes_Å3": {"Sr": 19.0, "Sn": 29.0, "Bi": 45.7, "N": 16.6}}, "ground_state": {"method": "r²SCAN+rVV10", "program": "our DFT code", "energy_above_hull_meV_per_atom": 99, "magnetic_order": "none"}, "run_times": {"this_property": ["Our DFT code, r²SCAN+rVV10 single point with Bader charges (5 atoms, 686 k-points): 25 s on 4 vCPUs (Intel Xeon)."]}}